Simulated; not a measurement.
{"material": "amorphous Zn₄₉Ga₂₅Zr₂₀In₆ oxide", "nominal_atomic_percent": {"Ga": 10.62, "In": 2.55, "O": 57.54, "Zn": 20.81, "Zr": 8.49}, "how_its_cells_were_made": "The learned potential PET-MAD-S 1.6 cooled 6 melts of about 99 atoms (starting temperature 3000 to 4100 K) at 66 to 90 K/ps, with its pressure corrected to DFT's, to 45% of their starting temperature, and then to 300 K in a few ps. VASP, in r²SCAN+rVV10 without spin, then relaxed each glass's atoms and volume at 0 K. Springs kept the hot anions from pairing. So fast a quench leaves more disorder than a real glass has, and the composition may really crystallise or unmix.", "cell": "Number 2 of 6. One cell's values scatter about the glass's.", "atoms_in_the_cell": {"Ga": 10, "In": 2, "O": 57, "Zn": 21, "Zr": 9}, "structure": {"method": "A learned potential's quench, last relaxed in r²SCAN+rVV10 by our DFT code.", "cubic_cell_side_angstrom": 10.646, "positions_angstrom": {"Ga": [[8.43, 4.74, 4.46], [6.9, 7.58, 5.19], [5.26, 4.75, 4.41], [6.97, 8.28, 0.06], [3.81, 1.2, 7.64], [3.45, 3.74, 6.46], [1.92, 0.22, 9.8], [9.39, 4.61, 1.54], [4.56, 6.68, 9.66], [0.68, 1.37, 6.23]], "In": [[9.69, 9.39, 8.26], [1.04, 4.17, 4.72]], "O": [[0.13, 10.26, 6.18], [8.21, 10.22, 7.14], [2.81, 10.4, 8.29], [6.79, 1.8, 6.6], [2.87, 0.19, 0.79], [8.19, 4.43, 7.37], [6.01, 5.24, 9.17], [2.85, 8.2, 5.25], [3.51, 7.04, 8.12], [3.83, 5.26, 0.07], [9.27, 3.75, 3.14], [2.99, 7.05, 2.15], [0.53, 2.18, 4.59], [7.99, 7.1, 6.64], [1.87, 2.1, 9.9], [3.64, 8.31, 10.45], [6.15, 9.9, 0.63], [4.4, 2.92, 7.89], [0.31, 4.18, 0.67], [9.54, 6.42, 1.64], [5.28, 6.66, 4.52], [2.21, 2.25, 6.89], [6.87, 3.89, 4.92], [1.35, 5.35, 3.12], [10.64, 1.02, 1.8], [10.27, 2.01, 7.6], [8.24, 0.86, 4.09], [5.46, 0.94, 3.51], [5.39, 0.32, 8.77], [0.2, 7.86, 4.38], [5.26, 4.82, 2.54], [2.36, 5.18, 5.99], [0.38, 8.96, 1.74], [0.34, 10.01, 9.82], [7.85, 0.95, 1.42], [8.55, 0.48, 9.65], [5.38, 2.56, 0.43], [5.15, 9.04, 2.93], [8.32, 9.04, 1.79], [7.99, 6.43, 3.92], [7.24, 2.65, 9.02], [5.95, 8.01, 9.1], [7.83, 4.2, 0.69], [8.75, 8.54, 10.06], [2.74, 0.21, 3.7], [0.62, 4.93, 8.16], [5.73, 8.91, 5.87], [2.67, 3.12, 1.87], [8.87, 6.08, 9.19], [9.94, 5.01, 5.46], [1.24, 6.59, 10.51], [6.11, 6.84, 0.87], [7.91, 8.94, 4.24], [4.37, 0.47, 6.07], [4.0, 3.35, 4.68], [0.21, 7.7, 7.59], [5.02, 4.99, 6.44]], "Zn": [[6.26, 10.46, 6.98], [0.96, 2.44, 1.03], [0.99, 3.11, 8.47], [4.99, 7.0, 2.54], [1.47, 10.44, 2.42], [8.46, 1.53, 7.79], [1.07, 8.57, 6.01], [1.93, 8.16, 0.78], [7.08, 6.68, 8.26], [9.67, 1.87, 3.33], [3.55, 2.15, 0.42], [1.92, 7.15, 3.76], [8.23, 4.29, 9.44], [4.32, 9.2, 8.8], [8.94, 10.2, 5.37], [3.58, 1.97, 3.42], [3.87, 6.67, 6.21], [1.73, 6.49, 8.57], [6.62, 1.93, 4.69], [4.3, 9.52, 1.19], [9.96, 6.98, 10.47]], "Zr": [[5.83, 4.61, 0.67], [2.13, 5.19, 1.27], [4.16, 9.73, 4.69], [6.67, 1.13, 10.28], [6.94, 10.33, 2.78], [9.71, 5.87, 7.28], [9.35, 7.78, 3.09], [6.34, 3.66, 7.33], [9.45, 10.33, 0.65]]}}, "density": {"method": "The volume that VASP's r²SCAN+rVV10 gave after the learned potential's quench.", "known_error": "It was 4% from the measured density (root mean square) in 45 oxide glasses and dense films.", "g_per_cm3": 5.55}, "thermal_conductivity": {"method": "Calculated by the harmonic theory of Allen and Feldman, in r²SCAN+rVV10 without spin, by our plane-wave PAW DFT code. That relaxed the cell's atoms again at its volume, to 0.003 eV/Å, and found its force constants by perturbation theory, at 500 eV and Γ. They were interpolated to 4×4×4 wavevectors, with the long-ranged forces of the Born charges. A mode's diffusivity sums its couplings to the others by the heat flux, and we gave that sum's delta function a Gaussian's standard deviation of 1 meV, which is four spacings of the lower half of the modes. The modes have Bose–Einstein statistics, and the structure is frozen at every temperature. Anharmonicity, the long free paths of sound waves, any electrons' heat and a film's interfaces are left out.", "known_error": "It usually reads low, and it failed its check on films. For about 55 bulk oxide glasses at room temperature, it gave a median 0.8 of the measured value, and 0.65 to 1.1 for eight in ten. About a quarter of those were measured as diffusivities, which we multiplied by our own heat capacities. For 19 oxide and nitride films the median was 0.8 too, but that range was 0.5 to 1.6, and it predicted the changes between one laboratory's films no better than assuming none. In–Zn and In–Ga–Zn oxides read 0.45 to 0.75, and no oxide of Hf or Zr could be checked. Other temperatures are nearly unchecked, and the cold values can be much lower still, as Si₃N₄'s was at 100 K.", "at_300_k_w_per_m_k": 0.882, "along_x_y_and_z_at_300_k_w_per_m_k": [0.924, 0.86, 0.862], "by_temperature_w_per_m_k": {"100 K": 0.477, "150 K": 0.643, "200 K": 0.754, "250 K": 0.83, "300 K": 0.882, "400 K": 0.945, "500 K": 0.979, "600 K": 0.999}}, "dielectric_response": {"method": "Perturbation theory in r²SCAN+rVV10 by our DFT code, on a shifted 2×2×2 mesh, with the ions' part from the harmonic modes at Γ. One soft mode can dominate that part in a cell.", "known_error": "These weren't themselves checked against measurements. In 356 oxide cells both constants were a median 2% above those of a method in VASP, whose static constant erred by about 25% against measured oxides. That one was 1.6 to 1.8 times too high for five of nine films with much La or Zr, and only 0.4 to 0.6 of the four highest measured constants, those of Nb₂O₅, SrTa₂O₆, LaLuO₃ and a bismuth borate.", "electronic_dielectric_constant": 4.12, "static_dielectric_constant": 16.6, "mean_born_charges_e": {"Ga": 3.0, "In": 3.31, "O": -2.22, "Zn": 2.14, "Zr": 4.98}}, "run_times": ["r²SCAN+rVV10 relaxation, perturbation theory with a field and Allen–Feldman sums in our DFT code (99 atoms): 553 s on 16 vCPUs (AMD EPYC)."]}